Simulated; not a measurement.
{"formula": "AgCd3Cl8", "space_group": "C2/m", "property": "magnetic ground state among collinear orders", "method": {"name": "r²SCAN+rVV10", "program": "dft", "known_error": "On insulators without a U in our tests, it told rightly whether a magnet has a net moment or is an antiferromagnet in 124 of 135, missed measured ordered moments by 0.4 μB on average, and gave an order to 9 of 22 that really have none. Its competing phases and elements may have used any of our builds. Put on one zero, their energies agreed within 0.13 meV per atom in nine of ten, but about one magnetic run in fifty ended in another state."}, "notes": ["The moments are spins alone, and a site's is that within a sphere whose radius is about 0.4 of its atom's shortest bond.", "A label such as Cl1 counts that element's sites, in the structure's order.", "Without a U, the gap in r²SCAN+rVV10 of a compound with moments on an open d shell can be several times too narrow."], "caution": "Some of these results are doubtful; see the notes after them.", "values": {"magnetic_order": "antiferromagnetic", "kind_of_order_is_decided_in_this_method": true, "net_moment_μB_per_formula_unit": 0.0, "site_moments_μB": {"Ag": [0.37, -0.37], "Cl1": [0.13, -0.13], "Cl3": [0.05, -0.05]}, "list_of_orders": [{"order": "the ground state's order (spins opposed in all of the Ag–Ag pairs at 7.23 Å and none at 7.33 Å)", "energy_meV_per_magnetic_atom": -11.3}, {"order": "spins opposed in half of the Ag–Ag pairs at 7.23 Å and all at 7.33 Å", "energy_meV_per_magnetic_atom": -9.4}, {"order": "spins opposed in all of the Ag–Ag pairs at 7.23 Å and all at 7.33 Å", "energy_meV_per_magnetic_atom": -7.6}, {"order": "spins opposed in half of the Ag–Ag pairs at 7.23 Å and none at 7.33 Å", "energy_meV_per_magnetic_atom": -6.5}, {"order": "parallel spins", "energy_meV_per_magnetic_atom": 0}]}, "structure": {"cell": {"a": 12.183, "b": 7.75, "c": 7.354, "beta": 122.83}, "sites": [["Ag", "2a", 0, 0, 0], ["Cd", "2b", 0, 0.5, 0], ["Cd", "4f", 0.25, 0.25, 0.5], ["Cl", "4i", 0.2384, 0, 0.2337], ["Cl", "4i", 0.2435, 0, 0.7356], ["Cl", "8j", -0.0019, 0.2567, 0.2473]], "relaxed_in": "r²SCAN+rVV10", "starting_structure": "a calculated one from the Alexandria database"}, "ground_state": {"method": "r²SCAN+rVV10", "program": "dft", "energy_above_hull_meV_per_atom": 18}, "notes_on_the_results": {"notes": ["By their coarse meshes of k-points, the list's energies can be several meV off.", "Spins are opposed in all of the Ag–Ag pairs at 7.22 Å and in none at 7.35 Å. The spins form alternating (100) layers, 5.1 Å apart. With its spins parallel, the net moment is 1.00 μB per formula unit, which counts the spin outside the spheres too.", "This is the lowest state found from 11 collinear starts. The list's distances and energies, per Ag, are from rougher runs with fewer k-points, on the structure relaxed from parallel spins. With the two compared states relaxed and with the full k-points, this state lies 12.4 meV per Ag below parallel spins. The list leaves out further states, from −5.6 up."]}}